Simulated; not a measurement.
{"formula": "Sc3FeC3", "space_group": "Cmcm", "property": "orbital make-up of the electronic states", "method": {"name": "r²SCAN, with Löwdin's projections of the states", "program": "our DFT code", "known_error": "In our tests on 61 crystals, our DFT code and VASP agreed within 0.05 eV on a centre and 1 point on a share nine times in ten, but another choice of orbitals often changes a share by 10 to 60% of itself, and typically moves a centre by 0.1 eV, or by 0.3 for an early metal's d and 0.7 for a metal's p."}, "notes": ["Our DFT code projects the states on free atoms' orbitals, made orthogonal by Löwdin's method, and our own script averages over energy, so counts and shares are approximate.", "A shell's centre is the mean energy of the middle 80% of its filled states, over all its element's atoms, and its marks are the means around their 10% and 90% points. Its count includes its share of the bonds, so a formally empty shell has one too.", "Energies are from the Fermi level, and states are counted down to −12 eV, or −17 for Sc 3d and C 2p. A shell may have gaps between its marks, so its centre is a mean and needn't be a level. Weight in a distant band can pull a mark far out, and the centre too.", "Densities of states are of both spins, and are converged to about 5%, except beside narrow peaks and in dips. Those at the Fermi level are averaged over about 0.1 eV, so beside a steep edge they take in its tail.", "The rest of the states lies in shells that aren't named, such as most elements' outer s, or in no orbital, as between the atoms. Most metals' empty p shells aren't projected on, so their neighbours' counts and shares take in part of that weight.", "The d shell of Sc is wide enough to take in part of the neighbours' states, so its weight in the filled states and at the Fermi level can be too high.", "The remaining notes are on the crystal's structure and ground state.", "r²SCAN puts the magnetic metals Cr, Fe and Co too low in energy beside many of their compounds, so one that has been made can seem unstable, most of all where that element is among its competing phases.", "r²SCAN can give a metal moments that are too large, or that the real one lacks, and can choose the wrong order."], "values": {"filled_shells": {"Sc 3d": {"electrons_per_atom": 1.8, "centre_eV": null, "lower_mark_eV": null, "upper_mark_eV": -0.4}, "Fe 3d": {"electrons_per_atom": 6.6, "centre_eV": -3.26, "lower_mark_eV": -5.5, "upper_mark_eV": -1.2}, "C 2p": {"electrons_per_atom": 3.4, "centre_eV": -2.9, "lower_mark_eV": -4.6, "upper_mark_eV": -1.2}}, "states_at_the_fermi_level_per_eV_per_atom": 0.38, "mean_states_per_eV_per_atom_in_ranges_from_the_fermi_level": {"−1.5 to 0 eV": 0.35, "−0.3 to 0 eV": 0.4, "0 to 0.3 eV": 0.31, "0 to 1.5 eV": 0.53}, "shares_at_the_fermi_level_percent": {"Sc 3d": 53, "C 2p": 21, "Fe 3d": 18, "the rest": 8}, "states_at_the_fermi_level_per_eV_per_atom_of_its_element": {"Sc 3d": 0.46, "Fe 3d": 0.47, "C 2p": 0.19}}, "structure": {"cell": {"a": 8.09, "b": 9.619, "c": 4.694}, "sites": [["Sc", "4c", 0, 0.1084, 0.25], ["Sc", "8g", 0.2195, 0.3794, 0.25], ["Fe", "4c", 0, 0.693, 0.25], ["C", "4c", 0, 0.8792, 0.25], ["C", "8g", 0.2092, 0.6254, 0.25]], "relaxed_in": "r²SCAN", "starting_structure": "a calculated one from the Alexandria database"}, "ground_state": {"method": "r²SCAN", "program": "our DFT code", "energy_above_hull_meV_per_atom": 53, "magnetic_order": "antiferromagnetic"}, "notes_on_the_results": {"notes": ["Part of Sc 3d lies far down, among the s bands, which pull its lower mark down to −8.2 eV, and can pull its centre too, which comes out at −2.63 eV, so neither is given as a value.", "Within 1.5 eV of the Fermi level the density of states, per eV and atom and averaged over about 0.1 eV, is highest (0.86) at +0.65 eV. It stays above half of that from +0.38 to +1.43 eV. Within 1.5 eV of the Fermi level it is lowest (0.24) at −1.30 eV."]}, "run_times": {"this_property": ["Our DFT code, r²SCAN single point with density of states (14 atoms, 288 k-points, 1,694-point k-mesh for the density of states, spin-polarised): 1.9 min on 16 vCPUs (AMD EPYC)."]}}